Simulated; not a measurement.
{"formula": "CH7N5O3", "space_group": "P-1", "property": "relaxed structure and formation energy", "method": {"name": "r²SCAN+rVV10", "program": "dft", "known_error": "On molecular and organic crystals with hydrogen in our tests, none with a Hubbard U, it put 14 formation energies 0.1 eV per atom below their measured enthalpies, and made volumes 5% too small, on average. Its competing phases and elements may have used any of our builds. Put on one zero, their energies agreed within 0.13 meV per atom in nine of ten, but about one magnetic run in fifty ended in another state."}, "notes": ["The hull is built from a list of measured and predicted phases of these elements, in the same method. Most of those were relaxed by a learned potential and then loosely by DFT, which in a few left the potential's cell as it was.", "The formation energy leaves out zero-point energy, which matters with so much hydrogen, and in our tests those of compounds rich in N–H bonds lay 0.06 to 0.19 eV per atom below their measured enthalpies.", "The cohesive energy is relative to free atoms, and not to free molecules.", "An organic compound can lie far above the hull and still keep, since its bonds change only over high barriers.", "The groups are judged by their atoms' distances, and leave out bonds to metals.", "A label such as H1 counts that element's sites, in the structure's order.", "The formation energy is relative to graphite, H₂ molecules, O₂ molecules and N₂ molecules.", "Our list of phases has no other structure of this formula, so none was compared.", "In a crystal of molecules, the gap in r²SCAN+rVV10 was typically 35 to 45% narrower than by G₀W₀ in our tests."], "structure": {"cell": {"a": 5.97, "b": 6.949, "c": 7.475, "alpha": 101.88, "beta": 111.02, "gamma": 102.3}, "sites": [["C", "2i", 0.0943, 0.3146, 0.063], ["H", "2i", 0.0462, 0.6694, 0.7233], ["H", "2i", 0.1188, 0.9117, 0.2099], ["H", "2i", 0.1264, 0.2844, 0.6625], ["H", "2i", 0.2448, 0.8462, 0.957], ["H", "2i", 0.2855, 0.1379, 0.7656], ["H", "2i", 0.3307, 0.5544, 0.3106], ["H", "2i", 0.4397, 0.5059, 0.1235], ["O", "2i", 0.2419, 0.6835, 0.5229], ["O", "2i", 0.3803, 0.1593, 0.4388], ["O", "2i", 0.4915, 0.9431, 0.7906], ["N", "2i", 0.0459, 0.2065, 0.876], ["N", "2i", 0.083, 0.7286, 0.8697], ["N", "2i", 0.2195, 0.2592, 0.7948], ["N", "2i", 0.3131, 0.4605, 0.1795], ["N", "2i", 0.4517, 0.8228, 0.6246]], "relaxed_in": "r²SCAN+rVV10", "before_relaxation": {"source": "a measured one from the Crystallography Open Database", "space_group": "P-1", "cell": {"a": 6.024, "b": 7.341, "c": 7.722, "alpha": 104.87, "beta": 110.47, "gamma": 102.64}, "sites": [["C", "2i", 0.0925, 0.3125, 0.0603], ["H", "2i", 0.026, 0.672, 0.746], ["H", "2i", 0.094, 0.896, 0.192], ["H", "2i", 0.117, 0.27, 0.672], ["H", "2i", 0.214, 0.838, 0.938], ["H", "2i", 0.268, 0.148, 0.76], ["H", "2i", 0.334, 0.536, 0.286], ["H", "2i", 0.401, 0.493, 0.128], ["O", "2i", 0.2319, 0.6822, 0.5248], ["O", "2i", 0.3943, 0.171, 0.4385], ["O", "2i", 0.4846, 0.9427, 0.7847], ["N", "2i", 0.0409, 0.202, 0.8763], ["N", "2i", 0.0752, 0.7316, 0.8699], ["N", "2i", 0.2091, 0.2538, 0.7955], ["N", "2i", 0.3063, 0.462, 0.1698], ["N", "2i", 0.4417, 0.818, 0.6228]]}}, "values": {"formation_energy_eV_per_atom": -0.347, "energy_above_hull_meV_per_atom": 334, "cohesive_energy_eV_per_atom": 3.88, "band_gap_eV": 3.95, "gap_is_direct": false, "least_direct_gap_eV": 4.0, "density_g_per_cm3": 1.69, "volume_Å3_per_atom": 8.4, "magnetic_order": "none", "covalent_groups_of_non_metals_per_formula_unit": {"CH7N4": 1, "NO3": 1}, "dimensions_of_bonding": 0, "is_polar": false, "nearest_neighbours_Å": {"H–N": 1.01, "O–N": 1.25, "C–N": 1.32}, "neighbours": {"C": "3 N (1 at 1.32, 1 at 1.33 and 1 at 1.34 Å)", "H1, H2, H3 and H5": "1 N at 1.01 to 1.02 Å, facing 1 O at 2.01 to 2.23 Å (N–H···O 139 to 163°)", "H4 and H6": "1 N at 1.01 to 1.02 Å, facing 1 O at 1.96 to 1.98 Å (N–H···O 157 to 160°)", "H7": "1 N at 1.01 Å, facing 1 N at 2.11 Å (N–H···N 140°)", "O1, O2 and O3": "1 N at 1.25 to 1.26 Å", "N1": "1 H at 1.02 Å, 1 C at 1.34 Å and 1 N at 1.40 Å (C–N–N 120°)", "N2 and N4": "2 H at 1.01 to 1.02 Å (117 to 119° apart) and 1 C at 1.32 to 1.33 Å", "N3": "2 H at 1.02 Å (109° apart) and 1 N at 1.40 Å", "N5": "3 O (2 at 1.25 and 1 at 1.26 Å)"}, "lowest_mixture_of_other_formulas": [{"formula": "(NH4)4(CO3)(HCO3)2·H2O", "space_group": "Fmm2", "share_of_atoms": 0.385, "formation_energy_eV_per_atom": -0.915, "structure_is_from": "the Materials Project"}, {"formula": "NH4CH2O2N", "space_group": "Ibam", "share_of_atoms": 0.229, "formation_energy_eV_per_atom": -0.731, "structure_is_from": "the Materials Project"}, {"formula": "N2", "space_group": "P4_2/mnm", "share_of_atoms": 0.208, "formation_energy_eV_per_atom": -0.047, "structure_is_from": "the Materials Project"}, {"formula": "(NH4)2CO3·H2O", "space_group": "Pnma", "share_of_atoms": 0.177, "formation_energy_eV_per_atom": -0.855, "structure_is_from": "OQMD"}], "energy_above_that_mixture_meV_per_atom": 334}, "measured": ["Measured at 296 K: a = 6.024 Å, b = 7.341 Å, c = 7.722 Å, α = 104.87°, β = 110.47° and γ = 102.64° (Akella and Keszler, Acta Crystallographica C, 1994; COD 2010255). The relaxed volume is 7.5% smaller. In the measured cell, the relaxed fractional coordinates put every atom but H within 0.11 Å of its measured place, and every H within 0.25 Å. A measured place of H is often rough, above all where it was found with X-rays, which hardly see H and put it too near the atom that it is bonded to.", "Measured: volume 9.08 Å³/atom (296 K, diffraction)."], "notes_on_the_results": {"notes": ["DFT reaches this structure both by itself and after a learned potential has taken the relaxation's first steps. No distortion of lower symmetry was looked for, except any that an order of spins or orbitals brings, so the crystal may be unstable against one.", "Its volume ends 7% smaller than in the measured structure from which it began. The calculation leaves out thermal and zero-point expansion.", "The strongest bonds, judged by their lengths, form separate CH₇N₄ and NO₃ groups, and the shortest contact between those is H–O at 1.96 Å. Between atoms other than H it is O–N at 2.89 Å.", "The relaxed crystal is itself among the listed phases, and the Materials Project or the COD lists a sample in its space group.", "No moments survive from a start with parallel spins.", "The band gap is indirect, from Γ to the zone-boundary point k = (0.5, −0.5, 0). The least direct gap lies at the zone-boundary point k = (0.5, −0.5, 0). Here k is in the reciprocal axes of the conventional cell."]}, "run_times": {"relaxation_and_ground_state": ["The learned potential PET-MAD, first guess at the structure, which DFT may not use (32 atoms): 23 s on 4 vCPUs (AMD EPYC).", "r²SCAN+rVV10 single point, 2 runs (32 atoms, 36 k-points, spin-polarised): 7 to 10 s each on 16 vCPUs (AMD EPYC).", "r²SCAN+rVV10 relaxation, 5 runs (32 atoms): from 6 s (36 k-points, 2 steps) to 25 s (36 k-points, 16 steps) on 16 vCPUs (AMD EPYC), summing to 73 s.", "r²SCAN+rVV10 single point with band energies, 2 runs (32 atoms, 36 k-points): 7 s (bands at 30 k-points) and 10 s (bands at 155 k-points) on 16 vCPUs (AMD EPYC).", "Together these used 30 vCPU-minutes."]}}